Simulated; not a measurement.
{"material": "amorphous Hf₀.₇P₀.₃O₂.₁₅ on GaN", "family": "amorphous insulators on GaN and silicon carbide", "design": {"channel": "GaN", "host": "Hf", "guest": "P", "share": 0.3, "nitrogen": 0}, "what": "one periodic stack of amorphous Hf₀.₇P₀.₃O₂.₁₅ and GaN(0001), with two interfaces", "formula": "Ga120Hf24H18N120O82P10", "method": "Quenched from the melt with the learned potential PET-MAD, and partly relaxed in r²SCAN with the channel's inner planes held. The barriers use this stack's line-up, HSE06 edges for the channel, and dielectric-dependent PBE0 edges for the vibrating glass. The channel is two mirrored halves, whose backs are capped with hydrogen and face each other across a gap.", "check_against_measurements": {"summary": "Barriers for holes were compared with 18 photoemission values from three groups, mostly of simple oxides on GaN. A change of insulator within one group's values was 0.63 eV off, against 1.03 eV for predicting no change, but among the metal oxides alone it was hardly better than predicting no change. Barriers for electrons failed the same check (1.6 eV off, no better than no change), and oxynitrides, the interface's own dipole and the other properties are unchecked.", "properties": {"barrier for holes": {"bar": "missed, with an error in a change of 0.63 eV, where 0.5 was allowed and predicting no change gives 1.03", "least_change_taken_as_resolved": "0.65 eV"}}, "failed": {"barrier for electrons": "an error in a change of 1.63 eV, against a bar of 0.50 and 1.60 for predicting no change"}}, "known_limit": "Against 12 measured cases on GaN and SiC, ten of this method's conduction edges were within about 0.8 eV, as often high as low. MgO's was about 3 eV too low, and that of an oxide of Al and Ti 1.5 eV too high. So a change in the barrier for electrons between insulators was no better than predicting none.", "caveats": ["By our own rule, a cell is partly crystallised if its cations' strongest Bragg peak is over half a perfect crystal's. Glassy ones have 0.15 to 0.4 of it, and some lie between.", "The hybrid's gaps of these glasses can miss those of real films by about 2 eV either way. Silica's is 9.9 eV against a measured 8.9 (Afanas'ev and Stesmans, 2000), and MgO's barriers on GaN are 2.3 eV for holes and 0.1 for electrons, against a measured 1.2 and 2.8 (Supardan and colleagues, 2019)."], "against_photoemission": "This very pair wasn't compared. In the check's HfO₂ on GaN, the barrier for holes is 0.31 eV above the median of 2 series of measurements (whose values span 1.3 eV). This design may miss by another amount.", "quench_ps": 13.8, "partly_crystallised": false, "strongest_bragg_peak_of_the_cations": 0.219, "barriers_ev": {"electrons": 2.838, "holes": 1.225}, "r2scan_gap_at_one_k_point_ev": 2.24, "largest_force_left_ev_angstrom": 0.13, "structure_from_learned_potential": {"lattice_angstrom": [[9.567, 5.524, 0.0], [-9.567, 5.524, 0.0], [0.0, 0.0, 46.632]], "sites_fractional": [["Ga", 0.9976, 0.4966, 0.6009], ["Ga", 0.1605, 0.8293, 0.6027], ["Ga", 0.9892, 0.9928, 0.6011], ["Ga", 0.1618, 0.3264, 0.6035], ["Ga", 0.3302, 0.6641, 0.6026], ["Ga", 0.32, 0.1595, 0.6006], ["Ga", 0.4975, 0.4991, 0.6024], ["Ga", 0.6611, 0.8335, 0.6019], ["Ga", 0.494, 0.997, 0.5992], ["Ga", 0.6612, 0.3291, 0.5996], ["Ga", 0.8305, 0.6634, 0.6008], ["Ga", 0.8339, 0.166, 0.6038], ["N", 0.1633, 0.6644, 0.5884], ["N", 0.3265, 0.9965, 0.5875], ["N", 0.1567, 0.1602, 0.5878], ["N", 0.3293, 0.4946, 0.5893], ["N", 0.4952, 0.8314, 0.587], ["N", 0.4926, 0.3294, 0.5885], ["N", 0.6629, 0.6656, 0.5888], ["N", 0.8271, 0.9989, 0.5876], ["N", 0.6656, 0.1641, 0.5884], ["N", 0.8285, 0.4952, 0.5874], ["N", 0.9952, 0.8299, 0.5871], ["N", 0.999, 0.3306, 0.5881], ["Ga", 0.1667, 0.6668, 0.5464], ["Ga", 0.3318, 0.9991, 0.5458], ["Ga", 0.1649, 0.166, 0.546], ["Ga", 0.3324, 0.4991, 0.5468], ["Ga", 0.4995, 0.8327, 0.5457], ["Ga", 0.4988, 0.3332, 0.5461], ["Ga", 0.6663, 0.667, 0.5464], ["Ga", 0.8325, 0.0002, 0.5462], ["Ga", 0.6677, 0.1662, 0.5461], ["Ga", 0.8334, 0.4998, 0.5456], ["Ga", 0.9999, 0.8333, 0.5459], ["Ga", 1.0, 0.3325, 0.5464], ["N", 0.0, 0.5, 0.5323], ["N", 0.1667, 0.8333, 0.5323], ["N", 0.0, 0.0, 0.5323], ["N", 0.1667, 0.3333, 0.5323], ["N", 0.3333, 0.6667, 0.5323], ["N", 0.3333, 0.1667, 0.5323], ["N", 0.5, 0.5, 0.5323], ["N", 0.6667, 0.8333, 0.5323], ["N", 0.5, 0.0, 0.5323], ["N", 0.6667, 0.3333, 0.5323], ["N", 0.8333, 0.6667, 0.5323], ["N", 0.8333, 0.1667, 0.5323], ["Ga", 0.0, 0.5, 0.4903], ["Ga", 0.1667, 0.8333, 0.4903], ["Ga", 0.0, 0.0, 0.4903], ["Ga", 0.1667, 0.3333, 0.4903], ["Ga", 0.3333, 0.6667, 0.4903], ["Ga", 0.3333, 0.1667, 0.4903], ["Ga", 0.5, 0.5, 0.4903], ["Ga", 0.6667, 0.8333, 0.4903], ["Ga", 0.5, 0.0, 0.4903], ["Ga", 0.6667, 0.3333, 0.4903], ["Ga", 0.8333, 0.6667, 0.4903], ["Ga", 0.8333, 0.1667, 0.4903], ["N", 0.1667, 0.6667, 0.4766], ["N", 0.3333, 1.0, 0.4766], ["N", 0.1667, 0.1667, 0.4766], ["N", 0.3333, 0.5, 0.4766], ["N", 0.5, 0.8333, 0.4766], ["N", 0.5, 0.3333, 0.4766], ["N", 0.6667, 0.6667, 0.4766], ["N", 0.8333, 1.0, 0.4766], ["N", 0.6667, 0.1667, 0.4766], ["N", 0.8333, 0.5, 0.4766], ["N", 0.0, 0.8333, 0.4766], ["N", 1.0, 0.3333, 0.4766], ["Ga", 0.1667, 0.6667, 0.4346], ["Ga", 0.3333, 1.0, 0.4346], ["Ga", 0.1667, 0.1667, 0.4346], ["Ga", 0.3333, 0.5, 0.4346], ["Ga", 0.5, 0.8333, 0.4346], ["Ga", 0.5, 0.3333, 0.4346], ["Ga", 0.6667, 0.6667, 0.4346], ["Ga", 0.8333, 1.0, 0.4346], ["Ga", 0.6667, 0.1667, 0.4346], ["Ga", 0.8333, 0.5, 0.4346], ["Ga", 0.0, 0.8333, 0.4346], ["Ga", 1.0, 0.3333, 0.4346], ["N", 0.0, 0.5, 0.4209], ["N", 0.1667, 0.8333, 0.4209], ["N", 0.0, 0.0, 0.4209], ["N", 0.1667, 0.3333, 0.4209], ["N", 0.3333, 0.6667, 0.4209], ["N", 0.3333, 0.1667, 0.4209], ["N", 0.5, 0.5, 0.4209], ["N", 0.6667, 0.8333, 0.4209], ["N", 0.5, 0.0, 0.4209], ["N", 0.6667, 0.3333, 0.4209], ["N", 0.8333, 0.6667, 0.4209], ["N", 0.8333, 0.1667, 0.4209], ["Ga", 0.0, 0.5, 0.3789], ["Ga", 0.1667, 0.8333, 0.3789], ["Ga", 0.0, 0.0, 0.3789], ["Ga", 0.1667, 0.3333, 0.3789], ["Ga", 0.3333, 0.6667, 0.3789], ["Ga", 0.3333, 0.1667, 0.3789], ["Ga", 0.5, 0.5, 0.3789], ["Ga", 0.6667, 0.8333, 0.3789], ["Ga", 0.5, 0.0, 0.3789], ["Ga", 0.6667, 0.3333, 0.3789], ["Ga", 0.8333, 0.6667, 0.3789], ["Ga", 0.8333, 0.1667, 0.3789], ["N", 0.1667, 0.6667, 0.3652], ["N", 0.3333, 1.0, 0.3652], ["N", 0.1667, 0.1667, 0.3652], ["N", 0.3333, 0.5, 0.3652], ["N", 0.5, 0.8333, 0.3652], ["N", 0.5, 0.3333, 0.3652], ["N", 0.6667, 0.6667, 0.3652], ["N", 0.8333, 1.0, 0.3652], ["N", 0.6667, 0.1667, 0.3652], ["N", 0.8333, 0.5, 0.3652], ["N", 0.0, 0.8333, 0.3652], ["N", 1.0, 0.3333, 0.3652], ["H", 0.3333, 1.0, 0.3433], ["H", 0.1667, 0.1667, 0.3433], ["H", 0.3333, 0.5, 0.3433], ["H", 0.5, 0.8333, 0.3433], ["H", 0.6667, 0.6667, 0.3433], ["H", 0.6667, 0.1667, 0.3433], ["H", 0.8333, 0.5, 0.3433], ["H", 0.0, 0.8333, 0.3433], ["H", 1.0, 0.3333, 0.3433], ["Ga", 0.9967, 0.5009, 0.9998], ["Ga", 0.1667, 0.8323, 0.9983], ["Ga", 0.9929, 0.9982, 0.9974], ["Ga", 0.173, 0.3394, 0.999], ["Ga", 0.333, 0.6688, 0.002], ["Ga", 0.3314, 0.1658, 0.006], ["Ga", 0.4985, 0.5025, 0.0023], ["Ga", 0.66, 0.8286, 0.998], ["Ga", 0.5024, 0.0056, 0.0014], ["Ga", 0.6697, 0.3389, 0.0012], ["Ga", 0.8337, 0.6678, 0.0011], ["Ga", 0.8281, 0.1632, 0.0002], ["N", 0.1623, 0.6666, 0.0136], ["N", 0.3319, 0.9992, 0.0138], ["N", 0.1629, 0.1655, 0.0123], ["N", 0.3322, 0.5017, 0.0156], ["N", 0.5022, 0.8396, 0.0143], ["N", 0.4988, 0.3325, 0.014], ["N", 0.6672, 0.6679, 0.014], ["N", 0.8281, 0.997, 0.0133], ["N", 0.6686, 0.1727, 0.0148], ["N", 0.8341, 0.5026, 0.0157], ["N", 0.0023, 0.8372, 0.0124], ["N", 0.0001, 0.3321, 0.0113], ["Ga", 0.1657, 0.6667, 0.0555], ["Ga", 0.333, 0.9981, 0.0563], ["Ga", 0.1641, 0.1662, 0.0556], ["Ga", 0.3328, 0.5001, 0.0565], ["Ga", 0.5015, 0.8343, 0.0558], ["Ga", 0.5014, 0.3343, 0.0565], ["Ga", 0.6674, 0.6679, 0.0557], ["Ga", 0.8321, 0.9989, 0.0551], ["Ga", 0.6675, 0.1677, 0.0561], ["Ga", 0.834, 0.5007, 0.0564], ["Ga", 0.0008, 0.8343, 0.0548], ["Ga", 1.0, 0.3333, 0.0548], ["N", 0.0, 0.5, 0.0694], ["N", 0.1667, 0.8333, 0.0694], ["N", 0.0, 0.0, 0.0694], ["N", 0.1667, 0.3333, 0.0694], ["N", 0.3333, 0.6667, 0.0694], ["N", 0.3333, 0.1667, 0.0694], ["N", 0.5, 0.5, 0.0694], ["N", 0.6667, 0.8333, 0.0694], ["N", 0.5, 0.0, 0.0694], ["N", 0.6667, 0.3333, 0.0694], ["N", 0.8333, 0.6667, 0.0694], ["N", 0.8333, 0.1667, 0.0694], ["Ga", 0.0, 0.5, 0.1114], ["Ga", 0.1667, 0.8333, 0.1114], ["Ga", 0.0, 0.0, 0.1114], ["Ga", 0.1667, 0.3333, 0.1114], ["Ga", 0.3333, 0.6667, 0.1114], ["Ga", 0.3333, 0.1667, 0.1114], ["Ga", 0.5, 0.5, 0.1114], ["Ga", 0.6667, 0.8333, 0.1114], ["Ga", 0.5, 0.0, 0.1114], ["Ga", 0.6667, 0.3333, 0.1114], ["Ga", 0.8333, 0.6667, 0.1114], ["Ga", 0.8333, 0.1667, 0.1114], ["N", 0.1667, 0.6667, 0.1251], ["N", 0.3333, 1.0, 0.1251], ["N", 0.1667, 0.1667, 0.1251], ["N", 0.3333, 0.5, 0.1251], ["N", 0.5, 0.8333, 0.1251], ["N", 0.5, 0.3333, 0.1251], ["N", 0.6667, 0.6667, 0.1251], ["N", 0.8333, 1.0, 0.1251], ["N", 0.6667, 0.1667, 0.1251], ["N", 0.8333, 0.5, 0.1251], ["N", 0.0, 0.8333, 0.1251], ["N", 1.0, 0.3333, 0.1251], ["Ga", 0.1667, 0.6667, 0.1671], ["Ga", 0.3333, 1.0, 0.1671], ["Ga", 0.1667, 0.1667, 0.1671], ["Ga", 0.3333, 0.5, 0.1671], ["Ga", 0.5, 0.8333, 0.1671], ["Ga", 0.5, 0.3333, 0.1671], ["Ga", 0.6667, 0.6667, 0.1671], ["Ga", 0.8333, 1.0, 0.1671], ["Ga", 0.6667, 0.1667, 0.1671], ["Ga", 0.8333, 0.5, 0.1671], ["Ga", 0.0, 0.8333, 0.1671], ["Ga", 1.0, 0.3333, 0.1671], ["N", 0.0, 0.5, 0.1808], ["N", 0.1667, 0.8333, 0.1808], ["N", 0.0, 0.0, 0.1808], ["N", 0.1667, 0.3333, 0.1808], ["N", 0.3333, 0.6667, 0.1808], ["N", 0.3333, 0.1667, 0.1808], ["N", 0.5, 0.5, 0.1808], ["N", 0.6667, 0.8333, 0.1808], ["N", 0.5, 0.0, 0.1808], ["N", 0.6667, 0.3333, 0.1808], ["N", 0.8333, 0.6667, 0.1808], ["N", 0.8333, 0.1667, 0.1808], ["Ga", 0.0, 0.5, 0.2228], ["Ga", 0.1667, 0.8333, 0.2228], ["Ga", 0.0, 0.0, 0.2228], ["Ga", 0.1667, 0.3333, 0.2228], ["Ga", 0.3333, 0.6667, 0.2228], ["Ga", 0.3333, 0.1667, 0.2228], ["Ga", 0.5, 0.5, 0.2228], ["Ga", 0.6667, 0.8333, 0.2228], ["Ga", 0.5, 0.0, 0.2228], ["Ga", 0.6667, 0.3333, 0.2228], ["Ga", 0.8333, 0.6667, 0.2228], ["Ga", 0.8333, 0.1667, 0.2228], ["N", 0.1667, 0.6667, 0.2365], ["N", 0.3333, 1.0, 0.2365], ["N", 0.1667, 0.1667, 0.2365], ["N", 0.3333, 0.5, 0.2365], ["N", 0.5, 0.8333, 0.2365], ["N", 0.5, 0.3333, 0.2365], ["N", 0.6667, 0.6667, 0.2365], ["N", 0.8333, 1.0, 0.2365], ["N", 0.6667, 0.1667, 0.2365], ["N", 0.8333, 0.5, 0.2365], ["N", 0.0, 0.8333, 0.2365], ["N", 1.0, 0.3333, 0.2365], ["H", 0.3333, 1.0, 0.2584], ["H", 0.1667, 0.1667, 0.2584], ["H", 0.3333, 0.5, 0.2584], ["H", 0.5, 0.8333, 0.2584], ["H", 0.6667, 0.6667, 0.2584], ["H", 0.6667, 0.1667, 0.2584], ["H", 0.8333, 0.5, 0.2584], ["H", 0.0, 0.8333, 0.2584], ["H", 1.0, 0.3333, 0.2584], ["O", 0.9467, 0.6469, 0.6905], ["O", 0.3134, 0.625, 0.8006], ["Hf", 0.1892, 0.2079, 0.6794], ["O", 0.6795, 0.2113, 0.9211], ["P", 0.8317, 0.5106, 0.9502], ["O", 0.8524, 0.3512, 0.6882], ["O", 0.8864, 0.8206, 0.8], ["Hf", 0.7687, 0.2089, 0.8815], ["O", 0.4208, 0.326, 0.6807], ["O", 0.2327, 0.7797, 0.8231], ["P", 0.2232, 0.8686, 0.9269], ["O", 0.2058, 0.3916, 0.6935], ["O", 0.5541, 0.7617, 0.8913], ["O", 0.232, 0.1737, 0.7261], ["P", 0.0538, 0.5139, 0.7602], ["O", 0.1076, 0.6422, 0.7819], ["O", 0.4794, 0.8989, 0.7862], ["O", 0.8001, 0.8178, 0.6926], ["O", 0.4859, 0.4962, 0.9638], ["Hf", 0.2573, 0.0046, 0.7189], ["Hf", 0.3345, 0.9647, 0.7982], ["O", 0.6451, 0.0423, 0.8613], ["O", 0.1822, 0.2707, 0.893], ["O", 0.3708, 0.2988, 0.9311], ["Hf", 0.0251, 0.9343, 0.8344], ["O", 0.6906, 0.5988, 0.8632], ["Hf", 0.8987, 0.6958, 0.892], ["O", 0.9603, 0.5004, 0.9605], ["O", 0.5228, 0.5127, 0.6429], ["Hf", 0.4679, 0.1644, 0.6595], ["O", 0.306, 0.0226, 0.7597], ["O", 0.4952, 0.0997, 0.819], ["O", 0.444, 0.2859, 0.8649], ["O", 0.1897, 0.0251, 0.8063], ["Hf", 0.6793, 0.6893, 0.7261], ["O", 0.2182, 0.3585, 0.9606], ["Hf", 0.2981, 0.1837, 0.8937], ["O", 0.2026, 0.8641, 0.9597], ["O", 0.354, 0.6859, 0.6405], ["P", 0.1879, 0.6355, 0.8108], ["O", 0.1512, 0.302, 0.6428], ["O", 0.4995, 0.5782, 0.6941], ["O", 0.9546, 0.3831, 0.7749], ["Hf", 0.6248, 0.0196, 0.8193], ["O", 0.8439, 0.6483, 0.9618], ["Hf", 0.6733, 0.7744, 0.861], ["O", 0.8601, 0.9387, 0.8555], ["O", 0.5205, 0.5582, 0.797], ["P", 0.5446, 0.4492, 0.781], ["O", 0.8708, 0.7466, 0.7465], ["P", 0.3581, 0.4199, 0.9437], ["O", 0.4274, 0.0768, 0.6967], ["Hf", 0.4499, 0.7416, 0.9292], ["O", 0.9465, 0.9558, 0.6401], ["O", 0.7424, 0.3548, 0.8623], ["O", 0.9868, 0.1545, 0.6875], ["P", 0.0584, 0.6422, 0.7092], ["O", 0.3475, 0.69, 0.9647], ["O", 0.9422, 0.271, 0.8576], ["Hf", 0.0, 0.2831, 0.8119], ["O", 0.6975, 0.3852, 0.9625], ["O", 0.1596, 0.7877, 0.7194], ["Hf", 0.3191, 0.5792, 0.713], ["O", 0.3037, 0.1518, 0.6409], ["O", 0.9575, 0.9949, 0.9593], ["O", 0.6034, 0.8174, 0.8237], ["O", 0.0524, 0.1481, 0.8296], ["O", 0.372, 0.5293, 0.9219], ["Hf", 0.8145, 0.4689, 0.6632], ["O", 0.2916, 0.0205, 0.9171], ["Hf", 0.6182, 0.4075, 0.846], ["O", 0.8045, 0.145, 0.8039], ["O", 0.1209, 0.565, 0.694], ["O", 0.8279, 0.516, 0.9174], ["O", 0.6494, 0.9793, 0.6881], ["O", 0.6511, 0.8595, 0.6407], ["O", 0.8432, 0.6472, 0.64], ["O", 0.9766, 0.7558, 0.854], ["Hf", 0.0124, 0.1448, 0.8729], ["O", 0.9968, 0.9989, 0.7614], ["Hf", 0.0094, 0.3397, 0.6696], ["O", 0.6049, 0.9631, 0.9265], ["Hf", 0.5091, 0.7306, 0.7844], ["O", 0.4763, 0.0072, 0.6397], ["O", 0.1357, 0.833, 0.6411], ["Hf", 0.8085, 0.9901, 0.6699], ["O", 0.6351, 0.4201, 0.8022], ["O", 0.9736, 0.4671, 0.6402], ["O", 0.4872, 0.6659, 0.7425], ["O", 0.1849, 0.5272, 0.7471], ["Hf", 0.201, 0.164, 0.7706], ["Hf", 0.984, 0.8258, 0.6632], ["O", 0.129, 0.0351, 0.8712], ["O", 0.0893, 0.504, 0.8265], ["Hf", 0.805, 0.9426, 0.9328], ["P", 0.6421, 0.097, 0.9431], ["O", 0.8204, 0.8095, 0.9057], ["O", 0.6455, 0.3205, 0.6409], ["O", 0.5226, 0.0727, 0.9634], ["O", 0.3129, 0.8058, 0.9174], ["O", 0.8659, 0.1051, 0.9041], ["O", 0.6436, 0.8064, 0.9585], ["O", 0.3819, 0.7618, 0.6985], ["O", 0.1255, 0.9945, 0.6866], ["O", 0.6679, 0.5069, 0.6861], ["P", 0.8777, 0.8536, 0.7687], ["P", 0.5267, 0.4812, 0.6744], ["O", 0.976, 0.5526, 0.7366], ["O", 0.7746, 0.1227, 0.9609], ["O", 0.8568, 0.1706, 0.6431], ["O", 0.6152, 0.5093, 0.7519], ["O", 0.132, 0.2846, 0.7818], ["Hf", 0.4828, 0.8523, 0.6634], ["O", 0.0779, 0.782, 0.9132], ["O", 0.4066, 0.3125, 0.7772], ["O", 0.7254, 0.8322, 0.7626]]}, "structure_after_r2scan": {"lattice_angstrom": [[9.567, 5.524, 0.0], [-9.567, 5.524, 0.0], [0.0, 0.0, 46.632]], "sites_fractional": [["Ga", 0.0012, 0.4972, 0.6009], ["Ga", 0.164, 0.8301, 0.6027], ["Ga", 0.9926, 0.9933, 0.6011], ["Ga", 0.165, 0.3272, 0.6035], ["Ga", 0.3337, 0.6655, 0.6028], ["Ga", 0.3232, 0.1603, 0.6007], ["Ga", 0.5008, 0.4999, 0.6024], ["Ga", 0.6641, 0.8343, 0.6018], ["Ga", 0.4973, 0.9977, 0.5991], ["Ga", 0.6649, 0.3303, 0.5999], ["Ga", 0.8342, 0.6643, 0.6011], ["Ga", 0.8374, 0.1667, 0.6038], ["N", 0.1664, 0.665, 0.5884], ["N", 0.3297, 0.9976, 0.5874], ["N", 0.1598, 0.1609, 0.5878], ["N", 0.3327, 0.4959, 0.5894], ["N", 0.4985, 0.8323, 0.5869], ["N", 0.496, 0.3302, 0.5886], ["N", 0.6663, 0.6664, 0.5889], ["N", 0.8304, 0.9994, 0.5877], ["N", 0.6689, 0.1653, 0.5884], ["N", 0.8319, 0.496, 0.5875], ["N", 0.9983, 0.8305, 0.5872], ["N", 0.002, 0.3311, 0.588], ["Ga", 0.167, 0.6669, 0.5465], ["Ga", 0.3321, 0.9992, 0.5458], ["Ga", 0.1652, 0.1661, 0.5461], ["Ga", 0.3328, 0.4993, 0.5469], ["Ga", 0.4998, 0.8328, 0.5457], ["Ga", 0.4992, 0.3332, 0.5462], ["Ga", 0.6668, 0.6671, 0.5465], ["Ga", 0.8329, 0.0003, 0.5463], ["Ga", 0.6681, 0.1664, 0.5462], ["Ga", 0.8337, 0.4999, 0.5458], ["Ga", 0.0002, 0.8333, 0.546], ["Ga", 0.0004, 0.3326, 0.5465], ["N", 0.0, 0.5, 0.5323], ["N", 0.1667, 0.8333, 0.5323], ["N", 0.0, 0.0, 0.5323], ["N", 0.1667, 0.3333, 0.5323], ["N", 0.3333, 0.6667, 0.5323], ["N", 0.3333, 0.1667, 0.5323], ["N", 0.5, 0.5, 0.5323], ["N", 0.6667, 0.8333, 0.5323], ["N", 0.5, 0.0, 0.5323], ["N", 0.6667, 0.3333, 0.5323], ["N", 0.8333, 0.6667, 0.5323], ["N", 0.8333, 0.1667, 0.5323], ["Ga", 0.0, 0.5, 0.4903], ["Ga", 0.1667, 0.8333, 0.4903], ["Ga", 0.0, 0.0, 0.4903], ["Ga", 0.1667, 0.3333, 0.4903], ["Ga", 0.3333, 0.6667, 0.4903], ["Ga", 0.3333, 0.1667, 0.4903], ["Ga", 0.5, 0.5, 0.4903], ["Ga", 0.6667, 0.8333, 0.4903], ["Ga", 0.5, 0.0, 0.4903], ["Ga", 0.6667, 0.3333, 0.4903], ["Ga", 0.8333, 0.6667, 0.4903], ["Ga", 0.8333, 0.1667, 0.4903], ["N", 0.1667, 0.6667, 0.4766], ["N", 0.3333, 1.0, 0.4766], ["N", 0.1667, 0.1667, 0.4766], ["N", 0.3333, 0.5, 0.4766], ["N", 0.5, 0.8333, 0.4766], ["N", 0.5, 0.3333, 0.4766], ["N", 0.6667, 0.6667, 0.4766], ["N", 0.8333, 1.0, 0.4766], ["N", 0.6667, 0.1667, 0.4766], ["N", 0.8333, 0.5, 0.4766], ["N", 0.0, 0.8333, 0.4766], ["N", 1.0, 0.3333, 0.4766], ["Ga", 0.1667, 0.6667, 0.4346], ["Ga", 0.3333, 1.0, 0.4346], ["Ga", 0.1667, 0.1667, 0.4346], ["Ga", 0.3333, 0.5, 0.4346], ["Ga", 0.5, 0.8333, 0.4346], ["Ga", 0.5, 0.3333, 0.4346], ["Ga", 0.6667, 0.6667, 0.4346], ["Ga", 0.8333, 1.0, 0.4346], ["Ga", 0.6667, 0.1667, 0.4346], ["Ga", 0.8333, 0.5, 0.4346], ["Ga", 0.0, 0.8333, 0.4346], ["Ga", 1.0, 0.3333, 0.4346], ["N", 0.0, 0.5, 0.4209], ["N", 0.1667, 0.8333, 0.4209], ["N", 0.0, 0.0, 0.4209], ["N", 0.1667, 0.3333, 0.4209], ["N", 0.3333, 0.6667, 0.4209], ["N", 0.3333, 0.1667, 0.4209], ["N", 0.5, 0.5, 0.4209], ["N", 0.6667, 0.8333, 0.4209], ["N", 0.5, 0.0, 0.4209], ["N", 0.6667, 0.3333, 0.4209], ["N", 0.8333, 0.6667, 0.4209], ["N", 0.8333, 0.1667, 0.4209], ["Ga", 0.0, 0.5, 0.3789], ["Ga", 0.1667, 0.8333, 0.3789], ["Ga", 0.0, 0.0, 0.3789], ["Ga", 0.1667, 0.3333, 0.3789], ["Ga", 0.3333, 0.6667, 0.3789], ["Ga", 0.3333, 0.1667, 0.3789], ["Ga", 0.5, 0.5, 0.3789], ["Ga", 0.6667, 0.8333, 0.3789], ["Ga", 0.5, 0.0, 0.3789], ["Ga", 0.6667, 0.3333, 0.3789], ["Ga", 0.8333, 0.6667, 0.3789], ["Ga", 0.8333, 0.1667, 0.3789], ["N", 0.1667, 0.6667, 0.3652], ["N", 0.3333, 1.0, 0.3652], ["N", 0.1667, 0.1667, 0.3652], ["N", 0.3333, 0.5, 0.3652], ["N", 0.5, 0.8333, 0.3652], ["N", 0.5, 0.3333, 0.3652], ["N", 0.6667, 0.6667, 0.3652], ["N", 0.8333, 1.0, 0.3652], ["N", 0.6667, 0.1667, 0.3652], ["N", 0.8333, 0.5, 0.3652], ["N", 0.0, 0.8333, 0.3652], ["N", 1.0, 0.3333, 0.3652], ["H", 0.3333, 1.0, 0.3433], ["H", 0.1667, 0.1667, 0.3433], ["H", 0.3333, 0.5, 0.3433], ["H", 0.5, 0.8333, 0.3433], ["H", 0.6667, 0.6667, 0.3433], ["H", 0.6667, 0.1667, 0.3433], ["H", 0.8333, 0.5, 0.3433], ["H", 0.0, 0.8333, 0.3433], ["H", 1.0, 0.3333, 0.3433], ["Ga", 0.9994, 0.5021, 0.9999], ["Ga", 0.1699, 0.8342, 0.9978], ["Ga", 0.993, 0.9975, 0.9963], ["Ga", 0.1764, 0.3408, 0.9982], ["Ga", 0.3356, 0.6703, 0.0018], ["Ga", 0.3335, 0.1673, 0.0053], ["Ga", 0.5014, 0.5044, 0.002], ["Ga", 0.6635, 0.8306, 0.9978], ["Ga", 0.5054, 0.0086, 0.0008], ["Ga", 0.6718, 0.3397, 0.0007], ["Ga", 0.8359, 0.6682, 0.0007], ["Ga", 0.8308, 0.1651, 0.0002], ["N", 0.1652, 0.6684, 0.0135], ["N", 0.3346, 0.0009, 0.0136], ["N", 0.164, 0.1657, 0.0119], ["N", 0.3345, 0.5024, 0.0154], ["N", 0.5047, 0.8417, 0.0139], ["N", 0.5012, 0.334, 0.0138], ["N", 0.6699, 0.6693, 0.0139], ["N", 0.8305, 0.9985, 0.0132], ["N", 0.6711, 0.1745, 0.0149], ["N", 0.8361, 0.5033, 0.0156], ["N", 0.0048, 0.8379, 0.012], ["N", 0.0037, 0.3338, 0.0113], ["Ga", 0.1659, 0.6669, 0.0553], ["Ga", 0.3333, 0.9984, 0.056], ["Ga", 0.1639, 0.166, 0.0552], ["Ga", 0.333, 0.5001, 0.0563], ["Ga", 0.5019, 0.8348, 0.0555], ["Ga", 0.5016, 0.3345, 0.0563], ["Ga", 0.6679, 0.6681, 0.0556], ["Ga", 0.8324, 0.999, 0.0549], ["Ga", 0.6677, 0.1679, 0.056], ["Ga", 0.834, 0.5008, 0.0563], ["Ga", 0.0011, 0.8345, 0.0545], ["Ga", 0.0006, 0.3335, 0.0546], ["N", 0.0, 0.5, 0.0694], ["N", 0.1667, 0.8333, 0.0694], ["N", 0.0, 0.0, 0.0694], ["N", 0.1667, 0.3333, 0.0694], ["N", 0.3333, 0.6667, 0.0694], ["N", 0.3333, 0.1667, 0.0694], ["N", 0.5, 0.5, 0.0694], ["N", 0.6667, 0.8333, 0.0694], ["N", 0.5, 0.0, 0.0694], ["N", 0.6667, 0.3333, 0.0694], ["N", 0.8333, 0.6667, 0.0694], ["N", 0.8333, 0.1667, 0.0694], ["Ga", 0.0, 0.5, 0.1114], ["Ga", 0.1667, 0.8333, 0.1114], ["Ga", 0.0, 0.0, 0.1114], ["Ga", 0.1667, 0.3333, 0.1114], ["Ga", 0.3333, 0.6667, 0.1114], ["Ga", 0.3333, 0.1667, 0.1114], ["Ga", 0.5, 0.5, 0.1114], ["Ga", 0.6667, 0.8333, 0.1114], ["Ga", 0.5, 0.0, 0.1114], ["Ga", 0.6667, 0.3333, 0.1114], ["Ga", 0.8333, 0.6667, 0.1114], ["Ga", 0.8333, 0.1667, 0.1114], ["N", 0.1667, 0.6667, 0.1251], ["N", 0.3333, 1.0, 0.1251], ["N", 0.1667, 0.1667, 0.1251], ["N", 0.3333, 0.5, 0.1251], ["N", 0.5, 0.8333, 0.1251], ["N", 0.5, 0.3333, 0.1251], ["N", 0.6667, 0.6667, 0.1251], ["N", 0.8333, 1.0, 0.1251], ["N", 0.6667, 0.1667, 0.1251], ["N", 0.8333, 0.5, 0.1251], ["N", 0.0, 0.8333, 0.1251], ["N", 1.0, 0.3333, 0.1251], ["Ga", 0.1667, 0.6667, 0.1671], ["Ga", 0.3333, 1.0, 0.1671], ["Ga", 0.1667, 0.1667, 0.1671], ["Ga", 0.3333, 0.5, 0.1671], ["Ga", 0.5, 0.8333, 0.1671], ["Ga", 0.5, 0.3333, 0.1671], ["Ga", 0.6667, 0.6667, 0.1671], ["Ga", 0.8333, 1.0, 0.1671], ["Ga", 0.6667, 0.1667, 0.1671], ["Ga", 0.8333, 0.5, 0.1671], ["Ga", 0.0, 0.8333, 0.1671], ["Ga", 1.0, 0.3333, 0.1671], ["N", 0.0, 0.5, 0.1808], ["N", 0.1667, 0.8333, 0.1808], ["N", 0.0, 0.0, 0.1808], ["N", 0.1667, 0.3333, 0.1808], ["N", 0.3333, 0.6667, 0.1808], ["N", 0.3333, 0.1667, 0.1808], ["N", 0.5, 0.5, 0.1808], ["N", 0.6667, 0.8333, 0.1808], ["N", 0.5, 0.0, 0.1808], ["N", 0.6667, 0.3333, 0.1808], ["N", 0.8333, 0.6667, 0.1808], ["N", 0.8333, 0.1667, 0.1808], ["Ga", 0.0, 0.5, 0.2228], ["Ga", 0.1667, 0.8333, 0.2228], ["Ga", 0.0, 0.0, 0.2228], ["Ga", 0.1667, 0.3333, 0.2228], ["Ga", 0.3333, 0.6667, 0.2228], ["Ga", 0.3333, 0.1667, 0.2228], ["Ga", 0.5, 0.5, 0.2228], ["Ga", 0.6667, 0.8333, 0.2228], ["Ga", 0.5, 0.0, 0.2228], ["Ga", 0.6667, 0.3333, 0.2228], ["Ga", 0.8333, 0.6667, 0.2228], ["Ga", 0.8333, 0.1667, 0.2228], ["N", 0.1667, 0.6667, 0.2365], ["N", 0.3333, 1.0, 0.2365], ["N", 0.1667, 0.1667, 0.2365], ["N", 0.3333, 0.5, 0.2365], ["N", 0.5, 0.8333, 0.2365], ["N", 0.5, 0.3333, 0.2365], ["N", 0.6667, 0.6667, 0.2365], ["N", 0.8333, 1.0, 0.2365], ["N", 0.6667, 0.1667, 0.2365], ["N", 0.8333, 0.5, 0.2365], ["N", 0.0, 0.8333, 0.2365], ["N", 1.0, 0.3333, 0.2365], ["H", 0.3333, 1.0, 0.2584], ["H", 0.1667, 0.1667, 0.2584], ["H", 0.3333, 0.5, 0.2584], ["H", 0.5, 0.8333, 0.2584], ["H", 0.6667, 0.6667, 0.2584], ["H", 0.6667, 0.1667, 0.2584], ["H", 0.8333, 0.5, 0.2584], ["H", 0.0, 0.8333, 0.2584], ["H", 1.0, 0.3333, 0.2584], ["O", 0.9564, 0.6478, 0.6912], ["O", 0.3364, 0.6311, 0.7989], ["Hf", 0.197, 0.2079, 0.6799], ["O", 0.6906, 0.2118, 0.9203], ["P", 0.8372, 0.5102, 0.9499], ["O", 0.8612, 0.3522, 0.6881], ["O", 0.9105, 0.8231, 0.7985], ["Hf", 0.7881, 0.2141, 0.8816], ["O", 0.4327, 0.3286, 0.6806], ["O", 0.2599, 0.7873, 0.8222], ["P", 0.2355, 0.8677, 0.9266], ["O", 0.2173, 0.3941, 0.6935], ["O", 0.6024, 0.7777, 0.8965], ["O", 0.2476, 0.1763, 0.7256], ["P", 0.0691, 0.5161, 0.7609], ["O", 0.1268, 0.6461, 0.7821], ["O", 0.5044, 0.9056, 0.786], ["O", 0.8118, 0.8205, 0.6917], ["O", 0.49, 0.4993, 0.9636], ["Hf", 0.2695, 0.0049, 0.7187], ["Hf", 0.3605, 0.9735, 0.7972], ["O", 0.6628, 0.0488, 0.8615], ["O", 0.1974, 0.2695, 0.8928], ["O", 0.3831, 0.3004, 0.931], ["Hf", 0.0471, 0.9367, 0.8333], ["O", 0.71, 0.6002, 0.8623], ["Hf", 0.9164, 0.6907, 0.8899], ["O", 0.9662, 0.5021, 0.9607], ["O", 0.5336, 0.5143, 0.6427], ["Hf", 0.4756, 0.1672, 0.6593], ["O", 0.3303, 0.0287, 0.7588], ["O", 0.5198, 0.1086, 0.8182], ["O", 0.463, 0.2901, 0.8647], ["O", 0.2132, 0.0316, 0.8055], ["Hf", 0.6942, 0.6901, 0.7253], ["O", 0.2238, 0.3545, 0.9598], ["Hf", 0.3156, 0.1852, 0.8931], ["O", 0.2143, 0.8633, 0.9595], ["O", 0.3598, 0.6907, 0.6406], ["P", 0.213, 0.6421, 0.8102], ["O", 0.1585, 0.3051, 0.6427], ["O", 0.5096, 0.5817, 0.6933], ["O", 0.9712, 0.3863, 0.776], ["Hf", 0.6459, 0.0238, 0.8196], ["O", 0.8456, 0.6461, 0.9615], ["Hf", 0.6957, 0.7768, 0.8617], ["O", 0.8792, 0.936, 0.8541], ["O", 0.5447, 0.564, 0.7963], ["P", 0.5661, 0.4535, 0.7803], ["O", 0.8895, 0.7516, 0.7447], ["P", 0.3646, 0.4189, 0.943], ["O", 0.4352, 0.0718, 0.6954], ["Hf", 0.4602, 0.7394, 0.9301], ["O", 0.9557, 0.9577, 0.6402], ["O", 0.7636, 0.3612, 0.8619], ["O", 0.996, 0.1568, 0.6874], ["P", 0.0685, 0.643, 0.7098], ["O", 0.3518, 0.6841, 0.9645], ["O", 0.9629, 0.2743, 0.8582], ["Hf", 0.0212, 0.2875, 0.8124], ["O", 0.7031, 0.3836, 0.962], ["O", 0.1707, 0.7885, 0.7198], ["Hf", 0.3325, 0.5815, 0.7132], ["O", 0.3106, 0.1528, 0.6409], ["O", 0.9498, 0.9831, 0.9585], ["O", 0.6214, 0.8197, 0.8247], ["O", 0.069, 0.1483, 0.8296], ["O", 0.3778, 0.5276, 0.9209], ["Hf", 0.825, 0.4711, 0.6634], ["O", 0.3029, 0.0194, 0.9167], ["Hf", 0.6361, 0.4082, 0.8451], ["O", 0.8265, 0.1464, 0.8045], ["O", 0.1306, 0.5662, 0.6944], ["O", 0.8369, 0.5146, 0.9172], ["O", 0.6572, 0.9797, 0.6885], ["O", 0.657, 0.862, 0.6406], ["O", 0.8522, 0.6488, 0.6401], ["O", 0.0008, 0.7579, 0.8527], ["Hf", 0.0278, 0.1423, 0.8727], ["O", 0.0176, 0.0026, 0.7602], ["Hf", 0.0212, 0.3437, 0.67], ["O", 0.6121, 0.9639, 0.9281], ["Hf", 0.5344, 0.7376, 0.7841], ["O", 0.4847, 0.0112, 0.6393], ["O", 0.1428, 0.8332, 0.6411], ["Hf", 0.8159, 0.9927, 0.6697], ["O", 0.6547, 0.4213, 0.8013], ["O", 0.9824, 0.4693, 0.6402], ["O", 0.5053, 0.67, 0.7421], ["O", 0.1976, 0.5267, 0.7471], ["Hf", 0.2209, 0.1689, 0.7703], ["Hf", 0.9924, 0.8277, 0.6635], ["O", 0.151, 0.0386, 0.87], ["O", 0.1183, 0.5115, 0.8267], ["Hf", 0.8022, 0.9273, 0.9299], ["P", 0.6526, 0.1015, 0.9433], ["O", 0.8492, 0.8118, 0.9037], ["O", 0.6545, 0.3231, 0.6411], ["O", 0.5317, 0.0793, 0.9632], ["O", 0.3271, 0.8067, 0.9172], ["O", 0.8751, 0.0978, 0.9033], ["O", 0.6456, 0.8011, 0.9586], ["O", 0.3908, 0.7621, 0.6987], ["O", 0.1358, 0.995, 0.6868], ["O", 0.6791, 0.5123, 0.6863], ["P", 0.8985, 0.8572, 0.7674], ["P", 0.5373, 0.4839, 0.6742], ["O", 0.9888, 0.5533, 0.7375], ["O", 0.7847, 0.1327, 0.9612], ["O", 0.8638, 0.1713, 0.643], ["O", 0.6368, 0.5131, 0.7512], ["O", 0.1533, 0.2889, 0.7825], ["Hf", 0.49, 0.8564, 0.6636], ["O", 0.0913, 0.7779, 0.9128], ["O", 0.4265, 0.3192, 0.7759], ["O", 0.7458, 0.8364, 0.7622]]}, "definitions": "The barrier for holes is the channel's valence edge less the insulator's, and that for electrons is the insulator's conduction edge less the channel's. By our own rule, the glass's valence edge passes over one filled level for every 20 anions, which in oxides usually puts it 0.2 to 0.7 eV under the highest, and with nitrogen can put it further. Its conduction edge passes over up to as many empty levels that are spread over fewer than ten atoms.", "run_times": ["r²SCAN and HSE06 on the channel's crystal (4 atoms): 11 s on 16 vCPUs (Intel Xeon).", "melt, quench and vibrations of the glass with PET-MAD, 6 runs (104 atoms): 1,582 to 1,997 s each on 4 vCPUs (AMD EPYC).", "r²SCAN relaxation of the glass in the DFT code, 6 runs (104 atoms): 281 to 667 s each on 16 vCPUs (AMD EPYC, Intel Xeon).", "levels of the glass in the DFT code, once with HSE06 and twice with dielectric-dependent PBE0, 6 runs (104 atoms): 395 to 1,050 s each on 16 vCPUs (AMD EPYC, Intel Xeon).", "melt and quench of the insulator on the channel with PET-MAD, 10 runs (284 atoms): 604 to 2,083 s each on 16 vCPUs (AMD EPYC, Intel Xeon).", "r²SCAN relaxation of the stack in the DFT code, 10 runs (374 atoms): 382 to 933 s each on 16 vCPUs (AMD EPYC, Intel Xeon)."]}